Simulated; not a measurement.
{"material": "amorphous SiO₂/largely crystalline HfO₂ with an oxide layer of 75% Sr and 25% Ba", "family": "dipole layers between amorphous silica and largely crystalline hafnia", "design": {"dopant": "Ba", "codopant": "Sr", "share": 75}, "added_cations_1e14_per_cm2": {"Ba": 1.81, "Sr": 5.44}, "method": "Learned potentials made this structure. NEP89 quenched the two films, and PET-MAD relaxed them, and then, with every mass set to 25 u, melted the middle of the stack at 5000 K, held it at 3200 K for 4.5 ps, cooled it to 1400 K in 9 ps and then to 100 K, and relaxed it. r²SCAN at 500 eV (PAW, Γ point, dipole correction) then relaxed it for up to 12 steps, towards 0.12 eV/Å. Atoms tagged 0 stayed where the potentials put them, and those tagged 2 moved as one body. The undoped stacks' and crystalline oxides' values were calculated beforehand in the DFT code, with the same PAW files. A threshold shift is the vacuum step of a blank, which is the same stack with a layer of HfO₂, less this stack's.", "check_against_measurements": "This method missed its check: for six elements, differences between mean shifts were 0.32 V off, where 0.25 was allowed and predicting no change gives 0.44. That supports a large change's direction, and not its size. The other quantities are unchecked. No measured shift was compared for Ba. Measured with Sr alone, in other stacks: the most negative of five caps of unknown dose (Kirsch et al., Applied Physics Letters, 2008), whose shifts were 0.25 to 0.6 V in size (Sivasubramani et al., VLSI Symposium 2007).", "limits": "There is no silicon channel, gate metal or fixed charge, and the layer was put at the interface by hand. The potentials have no explicit long-range electrostatics. PET-MAD's energies favour large dipoles more than r²SCAN's do, so it probably exaggerates differences between layers. The slab's free faces can set its gap. The melt's height is fixed by an assumed volume for each oxide, which the added thickness mostly repeats.", "note": "This is one small glass. Its step scatters from glass to glass by 0.6 to 1.2 V, depending on the layer, so only the mean of many is a prediction. A state's shares are as the DFT code divides it among the atoms, and another division would give other shares.", "zero_of_the_shifts": "The blank only adds HfO₂ to HfO₂, which should shift nothing, yet its vacuum step lies 0.26 ± 0.05 V from that of the stack with no layer, for an unknown cause. So the zero of these shifts is unsure by about that much, and those from the blank were mostly more negative than the measured ones.", "threshold_shift_of_all_cells_V": {"mean": -1.08, "standard_error": 0.088, "cells": 127, "mean_from_the_stack_with_no_layer": -0.823}, "r2SCAN": {"vacuum_step_hafnia_less_silica_eV": 0.039, "slab_gap_eV": 3.664, "highest_filled_state_shares": {"O": 0.94, "Si": 0.0, "Hf": 0.05, "Sr": 0.0, "Ba": 0.0}, "lowest_empty_state_shares": {"O": 0.67, "Si": 0.15, "Hf": 0.01, "Sr": 0.13, "Ba": 0.04}, "threshold_shift_V": -1.129, "largest_force_left_eV_per_angstrom": 0.108, "dopants": {"Ba": {"effective_coordination_number": 5.5, "oxygen_bond_angstrom": 2.78, "share_of_its_oxygens_on_Si": 0.54, "share_of_its_oxygens_on_Hf": 0.54}, "Sr": {"effective_coordination_number": 4.91, "oxygen_bond_angstrom": 2.505, "share_of_its_oxygens_on_Si": 0.62, "share_of_its_oxygens_on_Hf": 0.5}}, "Si_O_Si_bridges": 41, "oxygens_on_one_Si": 15, "O_O_bonds": 0}, "structure_from_the_learned_potentials": {"cell_angstrom": [10.5, 10.5, 29.0], "elements": "O O O Si O O Si Si O O O O O O Si O O Si Si O O O Si O O Si Si Si Si O O O Si Si O O O O O O O O O Si O Si O O O O O O Si Si Si O Si O Si O Si O O Si O Si Si O O O O O O O Hf Hf O O O Hf O O O Hf O Hf Hf O O O O Hf O Hf O O Hf O Hf O Hf O O Hf O Hf O O O O O O Hf O O O O Hf Hf Hf O O O O O Hf O Hf O O O Hf Hf Hf O O Hf O Hf O O O O O Sr Sr Sr O O O O Ba O O O Sr Ba Sr Sr O", "tags": "0101010001001100011110011111000000101000011100110011001110000000111100112121111221111222211111112111122221221222211122112221111212112112212211211111111111111111", "positions_angstrom": [[1.491, 1.993, 8.622], [2.61, 4.7, 9.765], [9.067, 2.102, 5.117], [8.689, 8.071, 17.56], [9.126, 8.83, 7.274], [2.632, 7.384, 9.844], [10.117, 4.784, 7.998], [3.852, 3.66, 6.286], [1.049, 8.034, 7.341], [2.223, 10.027, 9.866], [8.272, 7.332, 5.274], [5.706, 0.946, 7.844], [7.912, 1.777, 9.728], [0.299, 10.261, 8.23], [5.2, 6.271, 6.9], [8.322, 10.027, 5.079], [3.523, 3.583, 7.846], [1.075, 0.598, 9.317], [3.609, 6.028, 9.734], [9.364, 3.034, 11.421], [10.277, 6.81, 14.152], [2.605, 4.09, 5.373], [10.39, 8.672, 8.277], [2.608, 1.257, 12.467], [10.041, 5.293, 12.234], [9.017, 1.516, 10.915], [5.812, 9.819, 10.818], [9.224, 4.608, 10.982], [1.323, 4.971, 5.748], [8.034, 4.657, 5.47], [4.728, 7.453, 5.894], [4.507, 6.543, 8.348], [7.152, 0.854, 8.595], [3.943, 8.838, 6.19], [1.072, 3.772, 17.177], [4.949, 4.838, 6.196], [10.076, 4.771, 9.593], [9.481, 3.463, 7.294], [6.614, 1.457, 5.398], [8.233, 0.871, 7.376], [0.058, 4.29, 5.008], [4.628, 8.967, 10.115], [4.768, 5.97, 10.814], [3.229, 8.834, 9.338], [1.112, 4.947, 7.376], [1.286, 8.006, 5.728], [0.024, 0.897, 10.531], [3.605, 2.322, 10.259], [4.82, 10.1, 5.763], [6.773, 6.34, 7.161], [8.734, 0.674, 12.228], [10.004, 8.071, 9.683], [9.26, 3.594, 5.677], [5.319, 1.043, 6.253], [2.741, 3.129, 9.169], [1.803, 6.693, 15.872], [3.963, 1.807, 11.825], [9.29, 6.03, 7.359], [9.034, 8.709, 5.65], [0.013, 8.662, 5.0], [8.076, 6.075, 6.277], [2.578, 8.879, 5.34], [1.52, 6.485, 5.251], [8.101, 0.973, 5.753], [5.192, 0.634, 11.537], [0.61, 7.597, 15.332], [9.623, 5.325, 13.845], [10.043, 8.076, 16.487], [3.565, 8.89, 7.769], [4.25, 2.17, 5.857], [4.74, 2.879, 12.722], [6.863, 10.034, 9.531], [6.893, 5.397, 23.293], [0.949, 9.1, 14.752], [4.181, 5.634, 23.393], [5.699, 8.715, 19.529], [0.342, 1.348, 18.079], [3.53, 5.334, 17.854], [9.228, 9.699, 18.009], [4.297, 1.731, 23.433], [8.205, 0.282, 23.435], [8.64, 0.075, 15.63], [9.098, 4.394, 18.24], [9.628, 0.544, 19.578], [7.573, 3.939, 20.264], [6.962, 7.324, 22.607], [1.398, 3.59, 21.824], [5.259, 7.347, 23.826], [10.478, 3.514, 23.412], [4.323, 9.841, 18.43], [6.443, 6.796, 19.811], [2.454, 9.033, 19.359], [5.894, 9.999, 15.679], [8.177, 5.784, 19.513], [8.39, 1.247, 21.037], [1.709, 7.313, 20.146], [9.555, 9.104, 23.228], [2.021, 4.003, 19.959], [4.784, 5.461, 19.255], [3.45, 2.288, 17.556], [7.146, 3.18, 18.342], [8.021, 8.082, 24.0], [8.308, 6.207, 21.462], [9.171, 5.134, 22.987], [5.688, 1.98, 22.0], [1.876, 2.534, 18.646], [2.711, 2.14, 22.351], [4.891, 5.421, 21.578], [4.107, 7.52, 19.151], [2.326, 5.046, 22.83], [2.975, 0.023, 23.592], [8.48, 9.038, 21.518], [6.383, 3.902, 21.845], [5.246, 3.324, 19.571], [3.306, 9.462, 21.257], [7.863, 7.012, 16.573], [10.254, 6.794, 23.473], [4.17, 8.961, 23.062], [7.076, 5.351, 15.903], [7.208, 0.092, 16.976], [4.628, 3.681, 23.907], [5.489, 0.042, 23.553], [8.016, 3.321, 22.891], [9.315, 7.232, 18.804], [7.07, 8.779, 18.015], [9.845, 2.964, 16.647], [2.793, 1.116, 19.86], [9.382, 1.826, 22.77], [6.422, 5.099, 17.966], [0.203, 0.376, 23.38], [7.791, 3.468, 16.249], [4.616, 1.34, 18.981], [6.825, 0.141, 21.927], [0.167, 10.228, 16.451], [0.349, 1.529, 15.546], [2.874, 7.374, 23.288], [1.684, 0.244, 21.859], [8.015, 5.381, 14.042], [1.29, 6.851, 22.081], [5.795, 8.795, 21.66], [0.319, 1.864, 21.129], [0.059, 5.17, 21.422], [0.832, 8.82, 22.196], [8.497, 1.687, 18.14], [3.25, 4.201, 15.877], [6.862, 7.152, 9.856], [5.887, 4.892, 12.616], [6.609, 8.882, 11.825], [10.226, 4.087, 14.701], [7.755, 5.186, 10.875], [0.754, 10.017, 20.068], [0.27, 8.561, 11.942], [5.313, 5.458, 15.114], [6.028, 1.683, 17.515], [1.735, 9.354, 17.5], [0.514, 2.014, 13.242], [4.05, 8.224, 16.272], [6.879, 0.122, 13.625], [1.038, 5.911, 18.314], [6.166, 0.222, 19.944]]}, "structure_after_r2SCAN": {"cell_angstrom": [10.5, 10.5, 29.0], "elements": "O O O Si O O Si Si O O O O O O Si O O Si Si O O O Si O O Si Si Si Si O O O Si Si O O O O O O O O O Si O Si O O O O O O Si Si Si O Si O Si O Si O O Si O Si Si O O O O O O O Hf Hf O O O Hf O O O Hf O Hf Hf O O O O Hf O Hf O O Hf O Hf O Hf O O Hf O Hf O O O O O O Hf O O O O Hf Hf Hf O O O O O Hf O Hf O O O Hf Hf Hf O O Hf O Hf O O O O O Sr Sr Sr O O O O Ba O O O Sr Ba Sr Sr O", "tags": "0101010001001100011110011111000000101000011100110011001110000000111100112121111221111222211111112111122221221222211122112221111212112112212211211111111111111111", "positions_angstrom": [[1.491, 1.993, 8.622], [2.625, 4.687, 9.777], [9.067, 2.102, 5.117], [8.803, 8.216, 17.413], [9.126, 8.83, 7.274], [2.64, 7.378, 9.828], [10.117, 4.784, 7.998], [3.852, 3.66, 6.286], [1.049, 8.034, 7.341], [2.188, 10.019, 9.837], [8.272, 7.332, 5.274], [5.706, 0.946, 7.844], [7.892, 1.804, 9.71], [0.298, 10.268, 8.179], [5.2, 6.271, 6.9], [8.322, 10.027, 5.079], [3.523, 3.583, 7.846], [1.064, 0.596, 9.277], [3.614, 6.03, 9.74], [9.323, 3.055, 11.425], [10.323, 6.982, 14.001], [2.605, 4.09, 5.373], [10.39, 8.672, 8.277], [2.582, 1.196, 12.356], [10.131, 5.307, 12.158], [9.014, 1.547, 10.885], [5.801, 9.841, 10.814], [9.249, 4.637, 10.963], [1.323, 4.971, 5.748], [8.034, 4.657, 5.47], [4.728, 7.453, 5.894], [4.507, 6.543, 8.348], [7.152, 0.854, 8.595], [3.943, 8.838, 6.19], [1.2, 3.928, 17.015], [4.949, 4.838, 6.196], [10.111, 4.727, 9.581], [9.481, 3.463, 7.294], [6.614, 1.457, 5.398], [8.233, 0.871, 7.376], [0.058, 4.29, 5.008], [4.6, 9.016, 10.115], [4.779, 5.994, 10.81], [3.212, 8.832, 9.338], [1.112, 4.947, 7.376], [1.286, 8.006, 5.728], [0.012, 0.947, 10.47], [3.632, 2.286, 10.201], [4.82, 10.1, 5.763], [6.773, 6.34, 7.161], [8.751, 0.634, 12.15], [10.016, 8.116, 9.698], [9.26, 3.594, 5.677], [5.319, 1.043, 6.253], [2.743, 3.122, 9.165], [1.904, 6.826, 15.656], [3.946, 1.803, 11.786], [9.29, 6.03, 7.359], [9.034, 8.709, 5.65], [0.013, 8.662, 5.0], [8.076, 6.075, 6.277], [2.578, 8.879, 5.34], [1.52, 6.485, 5.251], [8.101, 0.973, 5.753], [5.224, 0.672, 11.537], [0.703, 7.744, 15.174], [9.694, 5.479, 13.746], [10.191, 8.198, 16.379], [3.565, 8.89, 7.769], [4.25, 2.17, 5.857], [4.6, 2.954, 12.678], [6.864, 10.036, 9.525], [6.991, 5.575, 23.138], [1.019, 9.251, 14.601], [4.279, 5.812, 23.238], [5.802, 8.857, 19.393], [0.45, 1.515, 17.939], [3.645, 5.526, 17.679], [9.353, 9.832, 17.889], [4.396, 1.909, 23.277], [8.303, 0.46, 23.28], [8.688, 0.059, 15.509], [9.224, 4.527, 18.089], [9.741, 0.715, 19.444], [7.677, 4.092, 20.106], [7.061, 7.502, 22.452], [1.497, 3.768, 21.669], [5.358, 7.525, 23.671], [10.577, 3.692, 23.257], [4.416, 9.997, 18.314], [6.544, 6.942, 19.668], [2.565, 9.186, 19.224], [5.942, 10.122, 15.656], [8.285, 5.929, 19.39], [8.49, 1.428, 20.882], [1.809, 7.471, 19.986], [9.654, 9.282, 23.073], [2.142, 4.187, 19.802], [4.877, 5.618, 19.105], [3.554, 2.439, 17.404], [7.238, 3.331, 18.189], [8.12, 8.26, 23.844], [8.406, 6.385, 21.307], [9.269, 5.312, 22.832], [5.786, 2.159, 21.844], [1.989, 2.704, 18.497], [2.81, 2.318, 22.196], [4.989, 5.599, 21.423], [4.208, 7.671, 19.018], [2.425, 5.224, 22.675], [3.074, 0.201, 23.437], [8.578, 9.216, 21.363], [6.481, 4.08, 21.69], [5.35, 3.492, 19.425], [3.404, 9.639, 21.097], [7.984, 7.2, 16.37], [10.352, 6.972, 23.318], [4.269, 9.139, 22.907], [7.158, 5.52, 15.784], [7.302, 0.225, 16.905], [4.726, 3.859, 23.752], [5.587, 0.22, 23.398], [8.114, 3.499, 22.736], [9.416, 7.352, 18.643], [7.2, 8.899, 17.899], [9.929, 3.159, 16.542], [2.904, 1.314, 19.721], [9.48, 2.004, 22.614], [6.534, 5.265, 17.812], [0.301, 0.554, 23.225], [7.88, 3.644, 16.108], [4.714, 1.495, 18.834], [6.923, 0.319, 21.772], [0.262, 10.369, 16.341], [0.324, 1.661, 15.4], [2.972, 7.552, 23.133], [1.783, 0.422, 21.704], [8.089, 5.52, 13.906], [1.389, 7.03, 21.926], [5.894, 8.973, 21.504], [0.415, 2.045, 20.97], [0.144, 5.343, 21.252], [0.931, 8.998, 22.04], [8.585, 1.819, 17.963], [3.348, 4.354, 15.731], [6.88, 7.188, 9.863], [5.927, 4.884, 12.58], [6.579, 8.853, 11.788], [10.313, 4.274, 14.631], [7.79, 5.225, 10.827], [0.875, 10.199, 19.907], [0.177, 8.975, 11.992], [5.412, 5.602, 14.964], [6.118, 1.852, 17.366], [1.859, 9.514, 17.339], [0.62, 2.256, 13.18], [4.115, 8.361, 16.146], [6.994, -0.031, 13.632], [1.145, 6.072, 18.16], [6.297, 0.377, 19.757]]}, "run_times": ["melt and quench of 2 cells with the learned potential PET-MAD, 64 runs (160 atoms): 2,636 to 7,212 s each on 4 vCPUs (AMD EPYC, Intel Xeon).", "r²SCAN relaxation, 127 runs (160 atoms): 93 to 1,221 s each on 16 vCPUs (AMD EPYC, Intel Xeon).", "HSE06 single point, 4 runs (160 atoms): 686 to 1,504 s each on 16 vCPUs (AMD EPYC, Intel Xeon)."]}